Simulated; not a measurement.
{"formula": "SnSi7N10", "space_group": "Pc", "property": "effective masses", "method": {"name": "r²SCAN without spin–orbit coupling or phonons, as the bare bands' conductivity masses, averaged over each edge's carriers at 300 K", "program": "The DFT code and BoltzTraP2 26.3.1", "known_error": "In our tests against HSE06 with spin–orbit coupling, r²SCAN's mean masses were 8% off for the electrons of 12 semiconductors and 13% off for the holes of nine, which were mostly too light."}, "notes": ["A carrier's mass is the harmonic mean over directions.", "The distance to the next band is the least at one k-point, among the states within 0.1 eV of the edge.", "Spin–orbit coupling on its heavy atoms can change the masses markedly.", "Coordinates of k are in the reciprocal axes of the conventional cell.", "The remaining notes are on the crystal's structure and ground state.", "The gap in r²SCAN is typically 20 to 30% too narrow, by our tests."], "structure": {"cell": {"a": 6.811, "b": 6.769, "c": 9.685, "beta": 106.22}, "sites": [["Sn", "2a", 0.0113, 0.0036, 0.0022], ["Si", "2a", 0.1215, 0.4032, 0.4073], ["Si", "2a", 0.3088, 0.3832, 0.7157], ["Si", "2a", 0.3675, 0.0257, 0.3493], ["Si", "2a", 0.4977, 0.3689, 0.0199], ["Si", "2a", 0.5491, 0.0243, 0.6572], ["Si", "2a", 0.6755, 0.3639, 0.3241], ["Si", "2a", 0.8575, 0.379, 0.6417], ["N", "2a", 0.0904, 0.4272, 0.7678], ["N", "2a", 0.1733, 0.1666, 0.368], ["N", "2a", 0.3012, 0.4983, 0.557], ["N", "2a", 0.3228, 0.1292, 0.6952], ["N", "2a", 0.4509, 0.1183, 0.0025], ["N", "2a", 0.5113, 0.4605, 0.8565], ["N", "2a", 0.5691, 0.1354, 0.3022], ["N", "2a", 0.7143, 0.4146, 0.158], ["N", "2a", 0.7466, 0.1638, 0.6553], ["N", "2a", 0.9, 0.3717, 0.4656]], "relaxed_in": "r²SCAN", "starting_structure": "a calculated one from the Alexandria database"}, "values": {"electron_mass_mₑ": 0.85, "electron_masses_by_direction_mₑ": {"at 13° from a": 0.63, "along b": 0.88, "at 13° from the normal to the ab plane": 1.2}, "electron_density_of_states_mass_mₑ": 0.84, "effective_density_of_conduction_states_at_300_K_per_cm3": 1.9e+19, "conduction_bottom_at": "zone-boundary point k = (0, 0.5, 0)", "distance_to_the_next_conduction_band_eV": 0.3, "hole_mass_mₑ": 1.5, "hole_masses_by_direction_mₑ": {"at 13° from a": 1.0, "along b": 1.6, "at 13° from the normal to the ab plane": 2.5}, "hole_density_of_states_mass_mₑ": 1.5, "effective_density_of_valence_states_at_300_K_per_cm3": 4.6e+19, "valence_top_at": "zone-boundary point k = (0.5, 0.5, 0)", "distance_to_the_next_valence_band_eV": 0.17}, "ground_state": {"method": "r²SCAN", "program": "dft", "energy_above_hull_meV_per_atom": 101, "magnetic_order": "none"}, "run_times": {"this_property": ["r²SCAN single point with band energies, 5 runs (36 atoms, 24 k-points): from 16 s (bands at 42 k-points) to 83 s (bands at 247 k-points) on 16 vCPUs (AMD EPYC), summing to 4.6 min.", "BoltzTraP2, band interpolation and Boltzmann transport (36 atoms, 6 bands, 502 irreducible k-points): 5 s on 4 vCPUs (AMD EPYC).", "Together these used 74 vCPU-minutes."]}}